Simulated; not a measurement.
{"formula": "CsTlNiF6", "space_group": "Imma", "property": "lattice thermal conductivity", "of": {"temperature_K": 300}, "method": {"name": "harmonic phonons by finite displacements in r²SCAN+U", "program": "Our DFT code for the forces and phonopy 4.13 for the interpolation, with our own scripts for the force constants and sums", "known_error": "In our tests of r²SCAN, 11 of 136 crystals with a measured structure had an imaginary mode, and in 7 crystals whose lowest mode was at 20i to 73i cm⁻¹, VASP's lay within 9 cm⁻¹ of it."}, "notes": ["Wavevectors q are in the reciprocal axes of the conventional cell.", "The vibrations are calculated without spin–orbit coupling, which can shift them with such heavy atoms.", "The remaining notes are on the crystal's structure and ground state.", "In our tests on five chlorides and bromides, the gap in r²SCAN with a U was up to 1.5 eV too narrow. We have tested no fluoride, whose gap may be several eV too narrow.", "r²SCAN+U can choose the wrong magnetic order, or give one to a crystal that really has none."], "caution": "Some of these results are doubtful; see the notes after them.", "structure": {"cell": {"a": 7.554, "b": 7.913, "c": 10.618}, "sites": [["Cs", "4e", 0, 0.25, 0.5864], ["Tl", "4a", 0, 0, 0], ["Ni", "4c", 0.25, 0.25, 0.25], ["F", "4e", 0, 0.25, 0.2955], ["F", "4e", 0, 0.25, 0.9039], ["F", "16j", 0.2185, 0.0681, 0.1189]], "relaxed_in": "r²SCAN+U (U = 2.4 eV on Ni)", "starting_structure": "a calculated one from the Alexandria database"}, "values": {"conductivity_W_per_m_K": null}, "ground_state": {"method": "r²SCAN+U", "program": "our DFT code", "energy_above_hull_meV_per_atom": 5, "magnetic_order": "antiferromagnetic"}, "notes_on_the_results": {"notes": ["No conductivity was calculated, since the Boltzmann equation needs every phonon to be real.", "There are imaginary modes at 2 of the 5 wavevectors that were calculated. The lowest calculated mode is 29i cm⁻¹ at the zone-boundary point q = (0, 0, 1). It has 68% of its kinetic energy on F and 32% on Tl. F moves furthest. So the crystal would distort at 0 K, unless zero-point motion prevents it. Heat can make such a structure stable, which harmonic phonons can't show."]}, "run_times": {"this_property": ["Our DFT code, r²SCAN+U single point, 77 runs (spin-polarised): from 10 s (18 atoms, 4×4×4 k-mesh) to 2.2 min (36 atoms, 32 k-points) on 16 vCPUs, summing to 59 min.", "Our DFT code, PBEsol+U single point, 2 runs (18 atoms, spin-polarised): 18 s (3×3×3 k-mesh) and 32 s (5×5×5 k-mesh) on 4 vCPUs.", "Our DFT code, PBEsol+U relaxation (18 atoms, 3×3×3 k-mesh, spin-polarised, 5 steps): 12 s on 16 vCPUs (AMD EPYC).", "Our DFT code, PBEsol+U single point with band energies (18 atoms, 5×5×5 k-mesh, bands at 77 k-points, spin-polarised): 15 s on 16 vCPUs (AMD EPYC).", "Our DFT code, PBEsol+U single point with band energies (18 atoms, 5×5×5 k-mesh, bands at 13 k-points, spin-polarised): 36 s on 4 vCPUs (Intel Xeon 6975P-C).", "Our DFT code, PBEsol+U DFPT permittivity and Born charges with their ground state (18 atoms, 48 k-points, further k-points of its own for the field's response, spin-polarised): 2.3 min on 4 vCPUs (AMD EPYC).", "phonopy, phonon spectrum and thermal properties from given force constants (18 atoms): 6 s on 4 vCPUs (AMD EPYC).", "phonopy, phonon density of states from given force constants (18 atoms): 3 s on 4 vCPUs (AMD EPYC).", "Together these used 16 vCPU-hours."]}}